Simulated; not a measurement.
{"formula": "LiHBrCl", "space_group": "Cm", "property": "band gap", "method": {"name": "HSE06, without phonons or spin–orbit coupling, but for the values that name the coupling", "program": "dft"}, "notes": ["The change that spin–orbit coupling makes to the gap is from HSE06 made self-consistent with it."], "values": {"band_gap_eV": 6.26, "gap_type": "direct", "valence_top_at": "Γ", "conduction_bottom_at": "Γ", "least_direct_gap_eV": 6.26, "band_gap_with_spin_orbit_eV": 6.12, "least_direct_gap_with_spin_orbit_eV": 6.12}, "structure": {"cell": {"a": 7.014, "b": 4.092, "c": 7.027, "beta": 120.37}, "sites": [["Li", "2a", 0, 0, 0], ["H", "2a", 0.2547, 0, 0.5388], ["Br", "2a", 0.2697, 0, 0.864], ["Cl", "2a", 0.3039, 0, 0.3802]], "relaxed_in": "r²SCAN+rVV10", "starting_structure": "a calculated one from the Alexandria database"}, "ground_state": {"method": "r²SCAN+rVV10", "program": "dft", "energy_above_hull_meV_per_atom": 40, "band_gap_eV": 5.58, "magnetic_order": "none"}, "notes_on_the_results": {"on_the_method": {"known_error": "In our tests on 19 halides to which it gave over 6 eV, HSE06 was 2 eV narrower than the measured gap on average."}}, "run_times": {"this_property": ["HSE06 single point with band energies (4 atoms, 64 k-points, bands at 2 k-points): 7 s on 16 vCPUs (Intel Xeon).", "r²SCAN+SOC single point with band energies (4 atoms, 75 k-points, with a search for the band edges over many further k-points): 4 s on 16 vCPUs (Intel Xeon).", "HSE06+SOC single point (4 atoms, 64 k-points): 11 s on 16 vCPUs (AMD EPYC).", "r²SCAN single point, 2 runs (4 atoms): 8 s (120 k-points) and 13 s (459 k-points) on 4 vCPUs (Intel Xeon).", "r²SCAN single point with band energies, 2 runs (4 atoms, 120 k-points): 6 s (bands at 5 k-points) and 11 s (bands at 179 k-points) on 4 vCPUs (Intel Xeon).", "Together these used 8.4 vCPU-minutes."]}}